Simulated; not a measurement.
{"formula": "Hf5CrSb2", "space_group": "I4/mcm", "property": "electric field gradients and quadrupole couplings", "method": {"name": "r²SCAN", "program": "dft", "known_error": "In our tests on 74 crystals, none a known magnet or with a U, 83 quadrupole couplings lay typically 10% from the measured ones, but small ones can be far off, and in four salts with nearly degenerate d orbitals Fe's Mössbauer splittings were mostly 1.6 to 3 times too large."}, "notes": ["The gradients are for atoms at rest. Vzz is the tensor's principal value of largest size. A coupling is the size of eQVzz/h, for the isotope's tabulated quadrupole moment Q (Stone, IAEA, INDC(NDS)-0833, 2021). A site's number counts its element's sites in the structure's order.", "Spin–orbit coupling is left out, which can move the gradients at and beside Hf and Sb. In our tests it moved some heavy elements' by next to nothing, and Bi's in Bi₂Se₃ by over half.", "The gradients are those of the magnetic state, whose order, uneven filling of the orbitals or slight distortion can give a site a gradient or an asymmetry that the structure's symmetry forbids. Where it makes a site's atoms differ, the largest is given. An NQR line leaves out the hyperfine field of that order, which would split it.", "The remaining notes are on the crystal's structure and ground state.", "r²SCAN puts the magnetic metals Cr, Fe and Co too low in energy beside many of their compounds, so one that has been made can seem unstable, most of all where that element is among its competing phases.", "r²SCAN can give a metal moments that are too large, or that the real one lacks, and can choose the wrong order."], "caution": "Some of these results are doubtful; see the notes after them.", "structure": {"cell": {"a": 10.969, "c": 5.541}, "sites": [["Hf", "4b", 0, 0.5, 0.25], ["Hf", "16k", 0.0742, 0.2075, 0], ["Cr", "4a", 0, 0, 0.25], ["Sb", "8h", 0.1628, 0.6628, 0]], "relaxed_in": "r²SCAN", "starting_structure": "a calculated one, made by putting other elements into a structure from the Materials Project or the Crystallography Open Database and relaxing it with the learned potential PET-OMat"}, "values": {"sites": {"Hf1": {"Vzz_1e21_V_per_m2": 0.86, "asymmetry": 0.0, "isotope": "177Hf", "quadrupole_coupling_size_MHz": 70.4, "highest_NQR_line_MHz": 15.1}, "Hf2": {"Vzz_1e21_V_per_m2": 11.9, "asymmetry": 0.6, "isotope": "177Hf", "quadrupole_coupling_size_MHz": 973, "highest_NQR_line_MHz": 201}, "Cr": {"Vzz_1e21_V_per_m2": -1.1, "asymmetry": 0.0, "isotope": "53Cr", "quadrupole_coupling_size_MHz": 3.98, "highest_NQR_line_MHz": 1.99}, "Sb": {"Vzz_1e21_V_per_m2": 14.3, "asymmetry": 0.79, "Vzz_axis": "along c", "isotope": "121Sb", "quadrupole_coupling_size_MHz": 188, "highest_NQR_line_MHz": 51.4}}}, "ground_state": {"method": "r²SCAN", "program": "dft", "energy_above_hull_meV_per_atom": 16, "magnetic_order": "antiferromagnetic"}, "notes_on_the_results": {"notes": ["By Löwdin's projections, Sb's p orbital along the axis of Vzz holds 1.19 electrons, and the two across it 1.25 each on average. These counts move charge from anions to cations, so they compare only between sites with like neighbours, and to about 0.03 electron. In our tests an imbalance of under 0.2 electron followed the gradient poorly.", "At Hf1, Hf2 and Cr, a coarser mesh of k-points may change the gradient by up to a quarter, or by 0.04 × 10²¹ V/m² where it is small.", "The remaining notes are on the crystal's structure and ground state.", "Against the structure on which the magnetic orders were first compared, the lowest one's relaxation strains the crystal by up to 1.1% and shifts atoms by up to 0.06 Å."]}, "run_times": {"this_property": ["r²SCAN single point with electric field gradients, 2 runs (32 atoms, spin-polarised): 74 s (80 k-points) and 4.7 min (160 k-points) on 16 vCPUs.", "r²SCAN single point (32 atoms, 160 k-points, spin-polarised): 6.8 min on 16 vCPUs (Intel Xeon).", "Together these used 3.4 vCPU-hours."]}}